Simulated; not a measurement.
{"formula": "C12H32Au2Cl8N2O6", "space_group": "P-1", "property": "electric field gradients and quadrupole couplings", "method": {"name": "r²SCAN+rVV10", "program": "dft", "known_error": "These runs use's own PAW data, which differ from the ground state's."}, "notes": ["The gradients are for atoms at rest. Vzz is the tensor's principal value of largest size. A coupling is the size of eQVzz/h, for the isotope's tabulated quadrupole moment Q (Stone, IAEA, INDC(NDS)-0833, 2021). A site's number counts its element's sites in the structure's order.", "Spin–orbit coupling is left out, which can move the gradients at and beside Au. In our tests it moved some heavy elements' by next to nothing, and Bi's in Bi₂Se₃ by over half.", "Our tests had no ²H, and no ¹⁴N in a molecule. Where water or a CH₃, NH₃ or NH₄ group turns, a measured coupling is an average, and can be far smaller."], "caution": "Some of these results are doubtful; see the notes after them.", "structure": {"cell": {"a": 7.922, "b": 8.387, "c": 11.067, "alpha": 71.86, "beta": 76.39, "gamma": 74.25}, "sites": [["N", "2i", 0.1206, 0.477, 0.2413], ["H", "2i", 0.0612, 0.1626, 0.3734], ["H", "2i", 0.045, 0.5306, 0.3165], ["H", "2i", 0.1034, 0.3211, 0.13], ["H", "2i", 0.0955, 0.5308, 0.8328], ["H", "2i", 0.0916, 0.8454, 0.7175], ["H", "2i", 0.1181, 0.8492, 0.4314], ["H", "2i", 0.14, 0.5801, 0.1634], ["H", "2i", 0.1785, 0.4327, 0.529], ["H", "2i", 0.1865, 0.2564, 0.6306], ["H", "2i", 0.2822, 0.8973, 0.494], ["H", "2i", 0.2799, 0.2731, 0.3581], ["H", "2i", 0.3657, 0.3187, 0.1905], ["H", "2i", 0.4145, 0.7785, 0.3056], ["H", "2i", 0.427, 0.5905, 0.1971], ["H", "2i", 0.4986, 0.6386, 0.4458], ["H", "2i", 0.4616, 0.5887, 0.6934], ["Au", "2i", 0.2728, 0.9502, 0.9302], ["C", "2i", 0.0181, 0.3774, 0.2058], ["C", "2i", 0.0458, 0.7595, 0.6813], ["C", "2i", 0.2346, 0.7934, 0.4804], ["C", "2i", 0.2994, 0.3752, 0.2703], ["C", "2i", 0.3788, 0.6938, 0.4005], ["C", "2i", 0.4074, 0.4879, 0.2857], ["O", "2i", 0.106, 0.3506, 0.5822], ["O", "2i", 0.1867, 0.6783, 0.6007], ["O", "2i", 0.31, 0.5606, 0.3882], ["Cl", "2i", 0.153, 0.9144, 0.1446], ["Cl", "2i", 0.2768, 0.6675, 0.9496], ["Cl", "2i", 0.2875, 0.2258, 0.9131], ["Cl", "2i", 0.3761, 0.9897, 0.7117]], "relaxed_in": "r²SCAN+rVV10", "starting_structure": "a measured one from the Crystallography Open Database"}, "values": {"sites": {"N": {"Vzz_1e21_V_per_m2": -2.44, "asymmetry": 0.77, "isotope": "14N", "quadrupole_coupling_size_MHz": 1.2, "highest_NQR_line_MHz": 1.13}, "H1": {"Vzz_1e21_V_per_m2": 2.51, "asymmetry": 0.07, "isotope": "2H", "quadrupole_coupling_size_MHz": 0.173, "highest_NQR_line_MHz": 0.133}, "H2": {"Vzz_1e21_V_per_m2": 2.03, "asymmetry": 0.02, "isotope": "2H", "quadrupole_coupling_size_MHz": 0.14, "highest_NQR_line_MHz": 0.106}, "H3": {"Vzz_1e21_V_per_m2": 2.51, "asymmetry": 0.08, "isotope": "2H", "quadrupole_coupling_size_MHz": 0.173, "highest_NQR_line_MHz": 0.134}, "H4": {"Vzz_1e21_V_per_m2": 2.58, "asymmetry": 0.07, "isotope": "2H", "quadrupole_coupling_size_MHz": 0.179, "highest_NQR_line_MHz": 0.137}, "H5": {"Vzz_1e21_V_per_m2": 2.48, "asymmetry": 0.06, "isotope": "2H", "quadrupole_coupling_size_MHz": 0.171, "highest_NQR_line_MHz": 0.131}, "H6": {"Vzz_1e21_V_per_m2": 2.48, "asymmetry": 0.08, "isotope": "2H", "quadrupole_coupling_size_MHz": 0.171, "highest_NQR_line_MHz": 0.132}, "H7": {"Vzz_1e21_V_per_m2": 2.79, "asymmetry": 0.05, "isotope": "2H", "quadrupole_coupling_size_MHz": 0.193, "highest_NQR_line_MHz": 0.147}, "H8": {"Vzz_1e21_V_per_m2": 3.45, "asymmetry": 0.12, "isotope": "2H", "quadrupole_coupling_size_MHz": 0.238, "highest_NQR_line_MHz": 0.186}, "H9": {"Vzz_1e21_V_per_m2": 3.9, "asymmetry": 0.11, "isotope": "2H", "quadrupole_coupling_size_MHz": 0.27, "highest_NQR_line_MHz": 0.21}, "H10": {"Vzz_1e21_V_per_m2": 2.49, "asymmetry": 0.06, "isotope": "2H", "quadrupole_coupling_size_MHz": 0.172, "highest_NQR_line_MHz": 0.132}, "H11": {"Vzz_1e21_V_per_m2": 2.61, "asymmetry": 0.08, "isotope": "2H", "quadrupole_coupling_size_MHz": 0.181, "highest_NQR_line_MHz": 0.139}, "H12": {"Vzz_1e21_V_per_m2": 2.58, "asymmetry": 0.08, "isotope": "2H", "quadrupole_coupling_size_MHz": 0.178, "highest_NQR_line_MHz": 0.137}, "H13": {"Vzz_1e21_V_per_m2": 2.51, "asymmetry": 0.08, "isotope": "2H", "quadrupole_coupling_size_MHz": 0.174, "highest_NQR_line_MHz": 0.134}, "H14": {"Vzz_1e21_V_per_m2": 2.46, "asymmetry": 0.07, "isotope": "2H", "quadrupole_coupling_size_MHz": 0.17, "highest_NQR_line_MHz": 0.131}, "H15": {"Vzz_1e21_V_per_m2": 2.5, "asymmetry": 0.08, "isotope": "2H", "quadrupole_coupling_size_MHz": 0.173, "highest_NQR_line_MHz": 0.133}, "H16": {"Vzz_1e21_V_per_m2": 2.44, "asymmetry": 0.07, "isotope": "2H", "quadrupole_coupling_size_MHz": 0.168, "highest_NQR_line_MHz": 0.129}, "Au": {"Vzz_1e21_V_per_m2": 1.01, "asymmetry": 0.55, "Vzz_axis": "towards a neighbouring Cl", "isotope": "197Au", "quadrupole_coupling_size_MHz": 13.3, "highest_NQR_line_MHz": 6.99}, "C1": {"Vzz_1e21_V_per_m2": 3.98, "asymmetry": 0.21}, "C2": {"Vzz_1e21_V_per_m2": 3.62, "asymmetry": 0.29}, "C3": {"Vzz_1e21_V_per_m2": 3.75, "asymmetry": 0.08}, "C4": {"Vzz_1e21_V_per_m2": 3.83, "asymmetry": 0.13}, "C5": {"Vzz_1e21_V_per_m2": 4.15, "asymmetry": 0.22}, "C6": {"Vzz_1e21_V_per_m2": 3.93, "asymmetry": 0.33}, "O1": {"Vzz_1e21_V_per_m2": -13.4, "asymmetry": 0.89, "isotope": "17O", "quadrupole_coupling_size_MHz": 8.27, "highest_NQR_line_MHz": 2.23}, "O2": {"Vzz_1e21_V_per_m2": -18.6, "asymmetry": 0.89, "isotope": "17O", "quadrupole_coupling_size_MHz": 11.5, "highest_NQR_line_MHz": 3.09}, "O3": {"Vzz_1e21_V_per_m2": -18.4, "asymmetry": 0.89, "isotope": "17O", "quadrupole_coupling_size_MHz": 11.4, "highest_NQR_line_MHz": 3.07}, "Cl1": {"Vzz_1e21_V_per_m2": 29.4, "asymmetry": 0.09, "isotope": "35Cl", "quadrupole_coupling_size_MHz": 58.1, "highest_NQR_line_MHz": 29.1}, "Cl2": {"Vzz_1e21_V_per_m2": 27.7, "asymmetry": 0.04, "isotope": "35Cl", "quadrupole_coupling_size_MHz": 54.7, "highest_NQR_line_MHz": 27.3}, "Cl3": {"Vzz_1e21_V_per_m2": 29.5, "asymmetry": 0.12, "isotope": "35Cl", "quadrupole_coupling_size_MHz": 58.3, "highest_NQR_line_MHz": 29.2}, "Cl4": {"Vzz_1e21_V_per_m2": 27.9, "asymmetry": 0.14, "isotope": "35Cl", "quadrupole_coupling_size_MHz": 55.1, "highest_NQR_line_MHz": 27.6}}}, "ground_state": {"method": "r²SCAN+rVV10", "program": "dft", "energy_above_hull_meV_per_atom": 180, "magnetic_order": "none"}, "notes_on_the_results": {"notes": ["By Löwdin's projections in the DFT code, Au's d orbitals hold 9.23 electrons, and dxy + dx²−y² − (dxz + dyz)/2 − dz² is +0.29, with z along the axis of Vzz. These counts move charge from anions to cations, so they compare only between sites with like neighbours, and to about 0.03 electron. A positive imbalance makes Vzz more positive, but uneven p orbitals, which aren't counted, often outweigh it.", "The gradient at Au is less sure than the known error says. Those of linear gold(I) were 11 to 38% too small, and those of square-planar gold(III) up to 1.9 mm/s off, most of all where the measured one is near zero.", "Where the asymmetry is near 1, Vzz's sign and axis say little.", "The remaining notes are on the crystal's structure and ground state.", "In our tests on crystals of molecules, so narrow a gap in r²SCAN+rVV10 was typically 25 to 40% narrower than HSE06's."]}, "run_times": {"this_property": ["r²SCAN+rVV10 single point with electric field gradients (62 atoms, 60 k-points): 2.6 min on 4 vCPUs (Intel Xeon).", "r²SCAN+rVV10 single point (62 atoms, 60 k-points): 38 s on 16 vCPUs (AMD EPYC).", "Together these used 20 vCPU-minutes."]}}